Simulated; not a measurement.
{"formula": "Rh2NbGe", "space_group": "I4/mmm", "property": "optical response and colour of a metal", "method": {"name": "r²SCAN", "program": "dft", "known_error": "In our tests on 21 metals, its reflectance near 633 nm missed the measured one by 4 percentage points in the median, but by 19 to 28 in copper, TiN and AuAl₂, and in an earlier test by 38 in VN."}, "notes": ["The spectrum is that of independent particles, without local fields or spin–orbit coupling. The free electrons' damping isn't calculated, but taken as 0.1 eV. The transitions between bands are smeared by 0.1 eV, and their lifetimes, which would smooth peaks and dips, are left out.", "A reflectance is a flat surface's at normal incidence, and the colour is that of its mirror reflection in daylight. They and ε are means over polarisations. The film is free-standing and has that mean ε, and the sunlight is AM1.5G. The sphere is far smaller than the wavelength, and a value for a range is a mean over photon energy. The dip is the lowest clear local minimum from 390 to 750 nm, and its place is only rough.", "The lowest plasmon is taken as the first energy at which ε₁ rises through zero with an ε₂ under 2, or under 5 if that zero is sharp. The strongest peak of energy loss can lie far higher. Over 8 eV ε₁ often grazes zero, so the plasmon can be many eV wide, and another zero could have counted. Its energy hasn't been tested against measurement."], "values": {"unscreened_plasma_energy_of_free_electrons_eV": 4.3, "polarisation_of_plasmon_and_onset": "none, as they are those of the mean ε", "lowest_plasmon_eV": 14.39, "interband_onset_eV": null, "reflectance_percent": {"450 nm": 54, "550 nm": 52, "633 nm": 53, "650 nm": 52}, "permittivity_at_633_nm": {"ε1": 10, "ε2": 25}, "dip_in_reflectance": {"wavelength_nm": 700, "reflectance_percent": 51}, "interband_ε2": {"0.5 eV": 32, "0.75 eV": 33, "1 eV": 38, "1.25 eV": 27, "1.5 eV": 28, "2 eV": 24, "3 eV": 23, "5 eV": 12}, "colour_CIELAB": {"L*": 77, "a*": 1, "b*": -1, "C*": 2}, "sunlight_absorbed_by_an_opaque_piece_percent": 44, "daylight_through_a_10_nm_film_percent": 18, "width_of_hyperbolic_range_eV": 0.0, "absorption_of_a_small_sphere_in_water_um2_per_um3": {"400 to 700 nm": 8.8, "700 to 1350 nm": 4.4}, "mean_interband_ε2_from_800_to_2500_nm": 31}, "structure": {"cell": {"a": 3.909, "c": 7.715}, "sites": [["Rh", "4d", 0, 0.5, 0.25], ["Nb", "2a", 0, 0, 0], ["Ge", "2b", 0, 0, 0.5]], "relaxed_in": "r²SCAN", "starting_structure": "a calculated one from the Alexandria database"}, "ground_state": {"method": "r²SCAN", "program": "dft", "energy_above_hull_meV_per_atom": 67, "magnetic_order": "none"}, "notes_on_the_results": {"notes": ["The free electrons' plasma energy is 4.30 eV (4.3 across c and 4.4 along c). The mean ε₁ first rises through zero at 0.65 eV, but with an ε₂ of 35 that is too damped to count as a plasmon. The lowest zero that is sharp, or has little loss, is the plasmon at 14.39 eV.", "Up to 8 eV, the mean ε₂ of the transitions between bands has a local peak of 41 at 0.9 eV. It is already over 1 at 0.3 eV, the lowest energy that is looked at, so no onset is given. A clear window, in which it stays under 1 just above the plasmon, is looked for only where the plasmon lies under 5 eV.", "At 633 nm, depending on the polarisation, it reflects 50% across c and 59% along c, a contrast of 9 points.", "The absorption of a small sphere of it in water has no strong, clear peak between 0.5 and 5 eV, but rises to 43 μm² per μm³ by 5 eV. The sphere's plasmon needs ε₁ near −3.5 and a small ε₂.", "From 3.54 eV to 3.75 eV, ε₁ is negative for one polarisation and positive for another, and that is the widest of several such stretches. But to count as hyperbolic it has to be larger in size than ε₂ in both, and no such range is 0.05 eV wide. Within that stretch it comes nearest at 3.66 eV, where ε is −1.8 + 21i across c and 2.9 + 30i along c."]}, "run_times": {"this_property": ["r²SCAN single point with independent-particle optics (4 atoms, 972 k-points, 486-point k-mesh for the optics, 65 bands, k·p interpolation between the k-points): 47 s on 4 vCPUs (Intel Xeon)."]}}